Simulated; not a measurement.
{"formula": "C4H4Li2O6", "space_group": "C2", "property": "orbital make-up of the electronic states", "method": {"name": "r²SCAN+rVV10, with Löwdin's projections of the states", "program": "our DFT code", "known_error": "In our tests on 61 crystals, our DFT code and VASP agreed within 0.05 eV on a centre and 1 point on a share nine times in ten, but another choice of orbitals often changes a share by 10 to 60% of itself, and typically moves a centre by 0.1 eV, or by 0.3 for an early metal's d and 0.7 for a metal's p."}, "notes": ["Our DFT code projects the states on free atoms' orbitals, made orthogonal by Löwdin's method, and our own script averages over energy, so counts and shares are approximate.", "A shell's centre is the mean energy of the middle 80% of its filled states, over all its element's atoms, and its marks are the means around their 10% and 90% points. Its count includes its share of the bonds, so a formally empty shell has one too.", "Energies are from the valence-band top, and states are counted down to −12 eV. A shell may have gaps between its marks, so its centre is a mean and needn't be a level. Weight in a distant band can pull a mark far out, and the centre too.", "The shares of the highest filled and the lowest empty state are means over any states that are degenerate with them. Those within 0.3 eV can differ, since a flatter band nearby can outweigh that state.", "The rest of the states lies in shells that aren't named, such as most elements' outer s, or in no orbital, as between the atoms. Most metals' empty p shells aren't projected on, so their neighbours' counts and shares take in part of that weight.", "The remaining notes are on the crystal's structure and ground state.", "Another structure of this formula may hold other molecules, as an isomer does, and then isn't a form of the same compound.", "The gap in r²SCAN+rVV10 is typically 20 to 30% too narrow, by our tests."], "caution": "Some of these results are doubtful; see the notes after them.", "structure": {"cell": {"a": 14.955, "b": 4.965, "c": 10.371, "beta": 131.88}, "sites": [["Li", "4c", 0.1752, 0, 0.4213], ["Li", "4c", 0.1811, 0.1329, 0.947], ["H", "4c", 0.0091, 0.1126, 0.6198], ["H", "4c", 0.0858, 0.5562, 0.9906], ["H", "4c", 0.0901, 0.5823, 0.4973], ["H", "4c", 0.1076, 0.0209, 0.1117], ["C", "4c", 0.0163, 0.724, 0.442], ["C", "4c", 0.0689, 0.4095, 0.0508], ["C", "4c", 0.0906, 0.6198, 0.7386], ["C", "4c", 0.1364, 0.5105, 0.2337], ["O", "4c", 0.0568, 0.9796, 0.4427], ["O", "4c", 0.1052, 0.1563, 0.0398], ["O", "4c", 0.1066, 0.3689, 0.7535], ["O", "4c", 0.1344, 0.7611, 0.2483], ["O", "4c", 0.1583, 0.7827, 0.8615], ["O", "4c", 0.1861, 0.346, 0.3568]], "relaxed_in": "r²SCAN+rVV10", "starting_structure": "a measured one from the Crystallography Open Database"}, "values": {"filled_shells": {"H 1s": {"electrons_per_atom": 0.5, "centre_eV": -5.83, "lower_mark_eV": -10.1, "upper_mark_eV": -2.0}, "C 2p": {"electrons_per_atom": 2.2, "centre_eV": -5.72, "lower_mark_eV": -9.6, "upper_mark_eV": -1.5}, "O 2p": {"electrons_per_atom": 4.8, "centre_eV": -3.34, "lower_mark_eV": -7.6, "upper_mark_eV": -0.7}}, "shares_within_0.3_eV_of_the_valence_band_top_percent": {"O 2p": 72, "C 2p": 22, "the rest": 6}, "shares_within_0.3_eV_of_the_conduction_band_bottom_percent": {"C 2p": 52, "O 2p": 33, "H 1s": 5, "the rest": 10}, "shares_of_the_highest_filled_state_percent": {"O 2p": 71, "C 2p": 23, "the rest": 5}, "shares_of_the_lowest_empty_state_percent": {"C 2p": 48, "O 2p": 32, "H 1s": 8, "the rest": 12}}, "ground_state": {"method": "r²SCAN+rVV10", "program": "our DFT code", "energy_above_hull_meV_per_atom": 131, "magnetic_order": "none"}, "notes_on_the_results": {"notes": ["What a shell has below the lowest energy that is counted, as in the 2s bands of N, O and F, is left out, so its count can be short. That limit may run through a band here, so the marks and centres of H 1s may depend on it.", "The remaining notes are on the crystal's structure and ground state.", "Another structure of this formula, a measured one (COD 4508049) in space group P2_1/c, lies 6 meV per atom below the crystal."]}, "run_times": {"this_property": ["Our DFT code, r²SCAN+rVV10 single point with density of states (32 atoms, 6×6×6 k-mesh, 12×12×12 k-mesh for the density of states): 2.6 min on 16 vCPUs (AMD EPYC)."]}}